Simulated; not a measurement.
{"formula": "C10H8Br2N2Zn", "space_group": "C2/c", "property": "effective masses", "method": {"name": "r²SCAN+rVV10 without spin–orbit coupling or phonons, as the bare bands' conductivity masses, averaged over each edge's carriers at 300 K", "program": "The DFT code and BoltzTraP2 26.3.1", "known_error": "We have no test on crystals of molecules or on bands as narrow as its electrons', whose masses depend strongly on the functional, and whose real carriers often hop as small polarons."}, "notes": ["A carrier's mass is the harmonic mean over directions.", "The distance to the next band is the least at one k-point, among the states within 0.1 eV of the edge.", "A density-of-states mass gives the effective density of states at 300 K, and can lie under the conductivity mass where a band isn't parabolic.", "Coordinates of k are in the reciprocal axes of the conventional cell.", "The remaining notes are on the crystal's structure and ground state.", "In a crystal of molecules, the gap in r²SCAN+rVV10 was typically 35 to 45% narrower than by G₀W₀ in our tests."], "values": {"electron_mass_mₑ": 16, "electron_masses_by_direction_mₑ": {"at 6° from [101]": 11, "along b": 15, "at 14° from [10−1]": 30}, "electron_density_of_states_mass_mₑ": 11, "effective_density_of_conduction_states_at_300_K_per_cm3": 9.5e+20, "conduction_bottom_at": "zone-boundary point k = (0, 1, 0)", "distance_to_the_next_conduction_band_eV": 0.0, "hole_mass_mₑ": 1.5, "hole_masses_by_direction_mₑ": {"along c": 0.51, "along b": 26, "normal to the bc plane": 42}, "hole_density_of_states_mass_mₑ": 4.4, "effective_density_of_valence_states_at_300_K_per_cm3": 2.3e+20, "valence_top_at": "zone-boundary point k = (0, 1, 0)", "distance_to_the_next_valence_band_eV": 0.0}, "structure": {"cell": {"a": 10.81, "b": 14.247, "c": 7.606, "beta": 100.88}, "sites": [["N", "8f", 0.1183, 0.0935, 0.2247], ["H", "8f", 0.0884, 0.1418, 0.7222], ["H", "8f", 0.1023, 0.4705, 0.8663], ["H", "8f", 0.1953, 0.3706, 0.3409], ["H", "8f", 0.2285, 0.33, 0.8198], ["Zn", "4e", 0, 0.202, 0.25], ["C", "8f", 0.0653, 0.0083, 0.2344], ["C", "8f", 0.131, 0.0736, 0.7138], ["C", "8f", 0.1954, 0.4789, 0.8354], ["C", "8f", 0.2344, 0.0999, 0.1895], ["C", "8f", 0.248, 0.4332, 0.3218], ["Br", "8f", 0.0068, 0.2951, 0.5065]], "relaxed_in": "r²SCAN+rVV10", "starting_structure": "a measured one from the Crystallography Open Database"}, "ground_state": {"method": "r²SCAN+rVV10", "program": "dft", "energy_above_hull_meV_per_atom": 196, "magnetic_order": "none"}, "notes_on_the_results": {"notes": ["The remaining notes are on the crystal's structure and ground state.", "Its volume ends 6% smaller than in the measured structure from which it began. The calculation leaves out thermal and zero-point expansion."]}, "run_times": {"this_property": ["r²SCAN+rVV10 single point with band energies, 6 runs (46 atoms, 24 k-points): from 7 s (bands at 1 k-point) to 48 s (bands at 320 k-points) on 16 vCPUs, summing to 2.8 min.", "BoltzTraP2, band interpolation and Boltzmann transport (46 atoms, 6 bands, 472 irreducible k-points): 4 s on 4 vCPUs (Intel Xeon).", "Together these used 45 vCPU-minutes."]}}